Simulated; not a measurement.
{"formula": "FeV3Sb2(PO4)6", "space_group": "P1", "property": "electric field gradients and quadrupole couplings", "method": {"name": "r²SCAN+U (U = 2.5 eV on Fe and 1 eV on V)", "program": "dft", "known_error": "In our tests on 74 crystals, none a known magnet or with a U, 83 quadrupole couplings lay typically 10% from the measured ones, but small ones can be far off, and in four salts with nearly degenerate d orbitals Fe's Mössbauer splittings were mostly 1.6 to 3 times too large."}, "notes": ["The gradients are for atoms at rest. Vzz is the tensor's principal value of largest size. A coupling is the size of eQVzz/h, for the isotope's tabulated quadrupole moment Q (Stone, IAEA, INDC(NDS)-0833, 2021). A site's number counts its element's sites in the structure's order.", "Spin–orbit coupling is left out, which can move the gradients at and beside Sb. In our tests it moved some heavy elements' by next to nothing, and Bi's in Bi₂Se₃ by over half.", "The gradients are those of the magnetic state, whose order, uneven filling of the orbitals or slight distortion can give a site a gradient or an asymmetry that the structure's symmetry forbids. Where it makes a site's atoms differ, the largest is given. An NQR line leaves out the hyperfine field of that order, which would split it.", "The remaining notes are on the crystal's structure and ground state.", "In our tests on oxides, the gap in r²SCAN with a U missed measured ones by 0.5 eV on average, and was about as often too wide as too narrow.", "r²SCAN+U can choose the wrong magnetic order, or give one to a crystal that really has none.", "With a U, an order of the d orbitals can distort a crystal far more than it really does."], "caution": "Some of these results are doubtful; see the notes after them.", "values": {"sites": {"Fe": {"Vzz_1e21_V_per_m2": 3.89, "asymmetry": 0.15}, "V1": {"Vzz_1e21_V_per_m2": 7.14, "asymmetry": 0.88, "isotope": "51V", "quadrupole_coupling_size_MHz": 8.97, "highest_NQR_line_MHz": 1.76}, "V2": {"Vzz_1e21_V_per_m2": -6.78, "asymmetry": 0.95, "isotope": "51V", "quadrupole_coupling_size_MHz": 8.53, "highest_NQR_line_MHz": 1.65}, "V3": {"Vzz_1e21_V_per_m2": 7.02, "asymmetry": 0.93, "isotope": "51V", "quadrupole_coupling_size_MHz": 8.83, "highest_NQR_line_MHz": 1.71}, "Sb1": {"Vzz_1e21_V_per_m2": -26.0, "asymmetry": 0.04, "Vzz_axis": "at 44° to its shortest bond (to O)", "isotope": "121Sb", "quadrupole_coupling_size_MHz": 342, "highest_NQR_line_MHz": 102}, "Sb2": {"Vzz_1e21_V_per_m2": -22.6, "asymmetry": 0.08, "Vzz_axis": "at 44° to its shortest bond (to O)", "isotope": "121Sb", "quadrupole_coupling_size_MHz": 297, "highest_NQR_line_MHz": 88.9}, "P1": {"Vzz_1e21_V_per_m2": 3.91, "asymmetry": 0.04}, "P2": {"Vzz_1e21_V_per_m2": 4.06, "asymmetry": 0.5}, "P3": {"Vzz_1e21_V_per_m2": 3.92, "asymmetry": 0.44}, "P4": {"Vzz_1e21_V_per_m2": 3.82, "asymmetry": 0.44}, "P5": {"Vzz_1e21_V_per_m2": 3.79, "asymmetry": 0.34}, "P6": {"Vzz_1e21_V_per_m2": 3.7, "asymmetry": 0.39}, "O1": {"Vzz_1e21_V_per_m2": 9.96, "asymmetry": 0.23, "isotope": "17O", "quadrupole_coupling_size_MHz": 6.17, "highest_NQR_line_MHz": 1.83}, "O2": {"Vzz_1e21_V_per_m2": 9.06, "asymmetry": 0.32, "isotope": "17O", "quadrupole_coupling_size_MHz": 5.61, "highest_NQR_line_MHz": 1.65}, "O3": {"Vzz_1e21_V_per_m2": 10.2, "asymmetry": 0.97, "isotope": "17O", "quadrupole_coupling_size_MHz": 6.3, "highest_NQR_line_MHz": 1.68}, "O4": {"Vzz_1e21_V_per_m2": 9.72, "asymmetry": 0.03, "isotope": "17O", "quadrupole_coupling_size_MHz": 6.02, "highest_NQR_line_MHz": 1.8}, "O5": {"Vzz_1e21_V_per_m2": 9.51, "asymmetry": 0.27, "isotope": "17O", "quadrupole_coupling_size_MHz": 5.89, "highest_NQR_line_MHz": 1.74}, "O6": {"Vzz_1e21_V_per_m2": 9.12, "asymmetry": 0.46, "isotope": "17O", "quadrupole_coupling_size_MHz": 5.64, "highest_NQR_line_MHz": 1.63}, "O7": {"Vzz_1e21_V_per_m2": 10.2, "asymmetry": 0.95, "isotope": "17O", "quadrupole_coupling_size_MHz": 6.34, "highest_NQR_line_MHz": 1.69}, "O8": {"Vzz_1e21_V_per_m2": 9.69, "asymmetry": 0.29, "isotope": "17O", "quadrupole_coupling_size_MHz": 6.0, "highest_NQR_line_MHz": 1.77}, "O9": {"Vzz_1e21_V_per_m2": 9.86, "asymmetry": 0.22, "isotope": "17O", "quadrupole_coupling_size_MHz": 6.1, "highest_NQR_line_MHz": 1.81}, "O10": {"Vzz_1e21_V_per_m2": 9.92, "asymmetry": 0.97, "isotope": "17O", "quadrupole_coupling_size_MHz": 6.14, "highest_NQR_line_MHz": 1.63}, "O11": {"Vzz_1e21_V_per_m2": 9.09, "asymmetry": 0.34, "isotope": "17O", "quadrupole_coupling_size_MHz": 5.63, "highest_NQR_line_MHz": 1.65}, "O12": {"Vzz_1e21_V_per_m2": 9.41, "asymmetry": 0.26, "isotope": "17O", "quadrupole_coupling_size_MHz": 5.83, "highest_NQR_line_MHz": 1.72}, "O13": {"Vzz_1e21_V_per_m2": 9.87, "asymmetry": 0.1, "isotope": "17O", "quadrupole_coupling_size_MHz": 6.11, "highest_NQR_line_MHz": 1.83}, "O14": {"Vzz_1e21_V_per_m2": 9.11, "asymmetry": 0.5, "isotope": "17O", "quadrupole_coupling_size_MHz": 5.64, "highest_NQR_line_MHz": 1.62}, "O15": {"Vzz_1e21_V_per_m2": 9.98, "asymmetry": 0.94, "isotope": "17O", "quadrupole_coupling_size_MHz": 6.18, "highest_NQR_line_MHz": 1.65}, "O16": {"Vzz_1e21_V_per_m2": 9.87, "asymmetry": 0.1, "isotope": "17O", "quadrupole_coupling_size_MHz": 6.11, "highest_NQR_line_MHz": 1.83}, "O17": {"Vzz_1e21_V_per_m2": 9.25, "asymmetry": 0.03, "isotope": "17O", "quadrupole_coupling_size_MHz": 5.73, "highest_NQR_line_MHz": 1.72}, "O18": {"Vzz_1e21_V_per_m2": 9.1, "asymmetry": 0.42, "isotope": "17O", "quadrupole_coupling_size_MHz": 5.63, "highest_NQR_line_MHz": 1.64}, "O19": {"Vzz_1e21_V_per_m2": 10.2, "asymmetry": 0.91, "isotope": "17O", "quadrupole_coupling_size_MHz": 6.33, "highest_NQR_line_MHz": 1.7}, "O20": {"Vzz_1e21_V_per_m2": 9.56, "asymmetry": 0.26, "isotope": "17O", "quadrupole_coupling_size_MHz": 5.92, "highest_NQR_line_MHz": 1.75}, "O21": {"Vzz_1e21_V_per_m2": 9.84, "asymmetry": 0.05, "isotope": "17O", "quadrupole_coupling_size_MHz": 6.09, "highest_NQR_line_MHz": 1.83}, "O22": {"Vzz_1e21_V_per_m2": 10.2, "asymmetry": 0.96, "isotope": "17O", "quadrupole_coupling_size_MHz": 6.32, "highest_NQR_line_MHz": 1.68}, "O23": {"Vzz_1e21_V_per_m2": 9.07, "asymmetry": 0.34, "isotope": "17O", "quadrupole_coupling_size_MHz": 5.61, "highest_NQR_line_MHz": 1.65}, "O24": {"Vzz_1e21_V_per_m2": 9.6, "asymmetry": 0.25, "isotope": "17O", "quadrupole_coupling_size_MHz": 5.94, "highest_NQR_line_MHz": 1.76}}}, "structure": {"cell": {"a": 8.574, "b": 8.591, "c": 8.87, "alpha": 61.44, "beta": 89.93, "gamma": 60.08}, "sites": [["Fe", "1a", 0, 0, 0], ["V", "1a", 0.2992, 0.3997, 0.9023], ["V", "1a", 0.5074, 0.9882, 0.5132], ["V", "1a", 0.8011, 0.3997, 0.4021], ["Sb", "1a", 0.1349, 0.7271, 0.4128], ["Sb", "1a", 0.6375, 0.7244, 0.9197], ["P", "1a", 0.1182, 0.4772, 0.219], ["P", "1a", 0.1966, 0.8985, 0.7177], ["P", "1a", 0.4049, 0.8992, 0.2168], ["P", "1a", 0.616, 0.1887, 0.7178], ["P", "1a", 0.6955, 0.1875, 0.219], ["P", "1a", 0.9058, 0.4771, 0.7206], ["O", "1a", 0.0431, 0.104, 0.5484], ["O", "1a", 0.0721, 0.4961, 0.7283], ["O", "1a", 0.0946, 0.6766, 0.2143], ["O", "1a", 0.1463, 0.501, 0.0427], ["O", "1a", 0.1762, 0.8887, 0.8925], ["O", "1a", 0.2262, 0.7054, 0.7252], ["O", "1a", 0.2262, 0.8844, 0.2164], ["O", "1a", 0.2836, 0.283, 0.3867], ["O", "1a", 0.3536, 0.1029, 0.0453], ["O", "1a", 0.3912, 0.8814, 0.7138], ["O", "1a", 0.432, 0.3454, 0.7277], ["O", "1a", 0.4438, 0.8878, 0.3906], ["O", "1a", 0.5409, 0.3073, 0.0478], ["O", "1a", 0.5664, 0.7046, 0.2233], ["O", "1a", 0.5918, 0.0181, 0.7133], ["O", "1a", 0.6513, 0.3073, 0.5459], ["O", "1a", 0.6737, 0.0468, 0.3934], ["O", "1a", 0.7263, 0.344, 0.2263], ["O", "1a", 0.7322, 0.6738, 0.7192], ["O", "1a", 0.7809, 0.0454, 0.8902], ["O", "1a", 0.8507, 0.4979, 0.5471], ["O", "1a", 0.8882, 0.0149, 0.2139], ["O", "1a", 0.9305, 0.4995, 0.2281], ["O", "1a", 0.9354, 0.2824, 0.8918]], "relaxed_in": "r²SCAN+U (U = 2.5 eV on Fe and 1 eV on V)", "starting_structure": "a calculated one from the Materials Project"}, "ground_state": {"method": "r²SCAN+U", "program": "dft", "energy_above_hull_meV_per_atom": 50, "magnetic_order": "ferrimagnetic", "kind_of_order_is_decided_in_this_method": false}, "notes_on_the_results": {"notes": ["By Löwdin's projections, Sb1's p orbital along the axis of Vzz holds 0.65 electrons, and the two across it 0.44 each on average; Sb2's p orbital along the axis of Vzz holds 0.62 electrons, and the two across it 0.45 each on average. These counts move charge from anions to cations, so they compare only between sites with like neighbours, and to about 0.03 electron. In our tests such counts followed large changes of a gradient, but not always those of about 10%.", "Where the asymmetry is near 1, Vzz's sign and axis say little.", "The remaining notes are on the crystal's structure and ground state.", "The crystal's relaxation began in space group R3 with 36 atoms in the primitive cell, and didn't keep that symmetry.", "The magnetic order is undecided, since the lowest states are too close to rank with confidence.", "The electrons with a U may settle in several states, and this is the lowest that a search found in this cell."]}, "run_times": {"this_property": ["r²SCAN+U single point with electric field gradients (36 atoms, 144 k-points, spin-polarised): 5.1 min on 16 vCPUs (AMD EPYC).", "r²SCAN+U single point (36 atoms, 144 k-points, spin-polarised): 5.6 min on 16 vCPUs (AMD EPYC).", "Together these used 2.8 vCPU-hours."]}}